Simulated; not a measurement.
{"formula": "Sc2Ni15Cu2", "space_group": "R-3m", "property": "plasma frequency and Fermi velocity", "method": {"name": "r²SCAN", "program": "The DFT code and BoltzTraP2 26.3.1", "known_error": "In our tests on 28 metals, its plasma frequencies missed the measured ones by 13% in the median and were mostly too high, most of all in the magnets Fe and FeSn, at 1.7 and 2.6 times the measured."}, "notes": ["BoltzTraP2 interpolated the bands from 2128 irreducible k-points. The sums over the Fermi surface are at 300 K, without spin–orbit coupling. The plasma frequency is Drude's, unscreened. All electrons are taken to have one mean free path λ, which isn't calculated. Correlations that make electrons heavier are left out.", "These are the figures of the magnetic order that is given, and can change much with that order.", "The remaining notes are on the crystal's structure and ground state.", "r²SCAN can give a metal moments that are too large, or that the real one lacks, and can choose the wrong order."], "structure": {"cell": {"a": 8.11, "c": 11.869}, "sites": [["Sc", "6c", 0, 0, 0.3426], ["Ni", "9d", 0.5, 0, 0.5], ["Ni", "18f", 0.3033, 0, 0], ["Ni", "18h", 0.1651, 0.8349, 0.4878], ["Cu", "6c", 0, 0, 0.0997]], "relaxed_in": "r²SCAN", "starting_structure": "a calculated one from the Alexandria database"}, "values": {"plasma_frequency_eV": 3.38, "rms_fermi_velocity_1e5_m_per_s": 2.24, "resistivity_times_mean_free_path_1e-16_ohm_m2": 12.6, "lowest_plasma_frequency_eV": 3.34, "highest_plasma_frequency_eV": 3.48, "resistivity_times_mean_free_path_along_best_axis_1e-16_ohm_m2": 11.2, "resistivity_times_mean_free_path_along_worst_axis_1e-16_ohm_m2": 13.5, "spin_polarisation_of_current_percent": 36}, "ground_state": {"method": "r²SCAN", "program": "dft", "energy_above_hull_meV_per_atom": 38, "magnetic_order": "ferromagnetic"}, "notes_on_the_results": {"notes": ["The plasma frequency is 3.34 eV in the ab plane and 3.48 along c, with a root mean square of 3.38.", "The resistivity times λ is 13.5 × 10⁻¹⁶ Ω m² in the ab plane and 11.2 along c, with a harmonic mean of 12.6.", "The mean plasma frequency is 2.79 eV for the majority spin and 1.92 eV for the minority spin, which add in squares. In these sums the two spins have 0.16 and 0.87 states per eV and atom, with root-mean-square velocities of 4.75 and 1.38 × 10⁵ m/s. With one relaxation time, the current's spin polarisation is 36%, in favour of the majority spin."]}, "run_times": {"this_property": ["r²SCAN single point with band energies, 25 runs (19 atoms, 500 k-points, spin-polarised): from 36 s (bands at 145 k-points) to 2.0 min (bands at 237 k-points) on 16 vCPUs, summing to 33 min.", "BoltzTraP2, band interpolation and Boltzmann transport, 5 runs (19 atoms): from 7 s (25 bands, 50 irreducible k-points) to 37 s (27 bands, 2,128 irreducible k-points) on 4 vCPUs (AMD EPYC), summing to 71 s.", "Together these used 8.8 vCPU-hours."]}}